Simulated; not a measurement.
{"formula": "K3NaAg2Sb2", "space_group": "Pm", "property": "relaxed structure and formation energy", "method": {"name": "r²SCAN+rVV10", "program": "dft"}, "notes": ["A learned potential took the relaxation's first steps, and DFT finished it. No distortion of lower symmetry was looked for, except any that an order of spins or orbitals brings, so the crystal may be unstable against one.", "The values with spin–orbit coupling rest on a further run, with no atom moved. All the others leave it out.", "The hull is built from a list of measured and predicted phases of these elements, in the same method. Most of those were relaxed by a learned potential and then loosely by DFT, which in a few left the potential's cell as it was.", "In our tests the cohesive energies of 22 transition metals missed by 0.4 eV per atom on average, and a compound carries its elements' errors in proportion.", "A label such as K1 counts that element's sites, in the structure's order.", "The formation energy is relative to bcc K, bcc Na, fcc Ag and rhombohedral Sb.", "Our list of phases has no other structure of this formula, so none was compared.", "The gap in r²SCAN+rVV10 is typically 20 to 30% too narrow, by our tests."], "values": {"formation_energy_eV_per_atom": -0.451, "energy_above_hull_meV_per_atom": 15, "cohesive_energy_eV_per_atom": 2.43, "band_gap_eV": 1.24, "gap_is_direct": false, "least_direct_gap_eV": 1.56, "density_g_per_cm3": 3.95, "volume_Å3_per_atom": 31.54, "magnetic_order": "none", "formation_energy_with_spin_orbit_eV_per_atom": -0.451, "band_gap_with_spin_orbit_eV": 1.2, "least_direct_gap_with_spin_orbit_eV": 1.51, "dimensions_of_bonding": 3, "is_polar": true, "nearest_neighbours_Å": {"Ag–Sb": 2.69, "Na–Sb": 3.37, "K–Sb": 3.41, "K–Na": 3.49, "K–K": 3.55}, "neighbours": {"K1": "4 K (1 at 3.55, 2 at 3.84 and 1 at 4.15 Å), 4 Sb (1 at 3.57, 1 at 3.58 and 2 at 3.69 Å), 4 Ag (2 at 3.69 and 2 at 3.73 Å) and 2 Na at 3.88 Å", "K2": "4 Sb (1 at 3.41, 1 at 3.47 and 2 at 3.48 Å), 4 K (1 at 3.55, 2 at 3.88 and 1 at 4.15 Å), 2 Na at 3.77 Å and 4 Ag (2 at 3.78 and 2 at 3.96 Å)", "K3": "2 Na at 3.49 and 4.18 Å, 4 Sb (1 at 3.60, 2 at 3.62 and 1 at 3.65 Å), 4 Ag (2 at 3.64 and 2 at 3.71 Å) and 4 K (2 at 3.84 and 2 at 3.88 Å)", "Na": "4 Sb (1 at 3.37, 2 at 3.46 and 1 at 3.58 Å), 6 K at 3.49 to 4.18 Å and 2 Ag at 3.65 Å [2 more Ag at 4.13 Å]", "Ag": "2 Sb at 2.69 and 2.70 Å (176° apart), 2 Ag at 2.99 and 3.04 Å, 6 K at 3.64 to 3.96 Å and 1 Na at 3.65 Å", "Sb1 and Sb2": "2 Ag at 2.69 to 2.70 Å (67 to 69° apart), 6 K at 3.41 to 3.69 Å and 2 Na at 3.37 to 3.58 Å"}, "lowest_mixture_of_other_formulas": [{"formula": "K2AgSb", "space_group": "Cmcm", "share_of_atoms": 0.5, "formation_energy_eV_per_atom": -0.481, "structure_is_from": "the Materials Project"}, {"formula": "K3Ag3Sb2", "space_group": "R-3m", "share_of_atoms": 0.333, "formation_energy_eV_per_atom": -0.398, "structure_is_by_analogy": true}, {"formula": "Na3Sb", "space_group": "P6_3/mmc", "share_of_atoms": 0.167, "formation_energy_eV_per_atom": -0.56, "structure_is_from": "the Materials Project"}], "energy_above_that_mixture_meV_per_atom": 15}, "structure": {"cell": {"a": 6.313, "b": 6.03, "c": 6.78, "beta": 102.11}, "sites": [["K", "1a", 0, 0, 0], ["K", "1a", 0.3673, 0, 0.6694], ["K", "1b", 0.0905, 0.5, 0.358], ["Na", "1b", 0.7301, 0.5, 0.6848], ["Ag", "2c", 0.5457, 0.248, 0.189], ["Sb", "1a", 0.8155, 0, 0.4635], ["Sb", "1b", 0.2978, 0.5, 0.9027]], "relaxed_in": "r²SCAN+rVV10", "before_relaxation": {"source": "a calculated one from the Open Quantum Materials Database", "space_group": "Pm", "cell": {"a": 6.468, "b": 6.165, "c": 6.751, "beta": 102.27}, "sites": [["K", "1a", 0, 0, 0], ["K", "1a", 0.3634, 0, 0.6646], ["K", "1b", 0.0743, 0.5, 0.3577], ["Na", "1b", 0.7106, 0.5, 0.6879], ["Ag", "2c", 0.5413, 0.2487, 0.1898], ["Sb", "1a", 0.8107, 0, 0.463], ["Sb", "1b", 0.2918, 0.5, 0.9046]]}}, "notes_on_the_results": {"notes": ["No moments survive from a start with parallel spins.", "The band gap is indirect, from the zone-boundary point k = (0.5, 0, −0.5) to Γ. The least direct gap lies at Γ. Here k is in the reciprocal axes of the conventional cell."], "on_the_method": {"known_error": "On compounds with a large volume per atom in our tests, it missed measured formation enthalpies by 0.06 eV per atom and volumes by 1.7% on average. Its competing phases and elements may have used any of our builds. Put on one zero, their energies agreed within 0.13 meV per atom in nine of ten, but about one magnetic run in fifty ended in another state."}}, "run_times": {"relaxation_and_ground_state": ["The learned potential PET-MAD, first guess at the structure, which DFT may not use (8 atoms): 10 s on 4 vCPUs (Intel Xeon).", "r²SCAN+rVV10 single point, 3 runs (8 atoms): from 7 s (24 k-points) to 21 s (36 k-points, spin-polarised) on 4 vCPUs (Intel Xeon), summing to 48 s.", "r²SCAN+rVV10 relaxation (8 atoms, 36 k-points, 5 steps): 21 s on 4 vCPUs (Intel Xeon).", "r²SCAN+rVV10 single point with band energies (8 atoms, 36 k-points, bands at 100 k-points): 10 s on 16 vCPUs (Intel Xeon).", "r²SCAN+rVV10 single point with band energies (8 atoms, 36 k-points, bands at 10 k-points): 10 s on 4 vCPUs (Intel Xeon).", "r²SCAN+rVV10+SOC single point with band energies (8 atoms, 24 k-points, bands at 14 k-points): 13 s on 16 vCPUs (Intel Xeon).", "Together these used 12 vCPU-minutes."]}}